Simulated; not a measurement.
{"formula": "Y2MgTiN", "space_group": "P4/mmm", "property": "magnetic ground state among collinear orders", "method": {"name": "r²SCAN", "program": "dft", "known_error": "On metals with no moment on V to Ni or in an f shell in our tests, it told rightly whether a magnet has a net moment or is an antiferromagnet in 4 of 7, gave moments to 7 of 18 that have no magnetic order, and made weak magnets' moments several times too large. Its competing phases and elements may have used any of our builds. Put on one zero, their energies agreed within 0.13 meV per atom in nine of ten, but about one magnetic run in fifty ended in another state."}, "notes": ["The moments are spins alone, and a site's is that within a sphere whose radius is about 0.4 of its atom's shortest bond.", "r²SCAN can give a metal moments that are too large, or that the real one lacks, and can choose the wrong order."], "caution": "Some of these results are doubtful; see the notes after them.", "values": {"magnetic_order": "antiferromagnetic", "kind_of_order_is_decided_in_this_method": true, "net_moment_μB_per_formula_unit": 0.0, "site_moments_μB": {"Y": [0.06, -0.06, 0.0], "Ti": [0.67, -0.67], "N": [0.07, -0.07]}, "list_of_orders": [{"order": "the ground state's order (spins opposed in none of the Ti–Ti pairs at 4.05 Å and half at 5.04 Å)", "energy_meV_per_magnetic_atom": -6.2}, {"order": "parallel spins", "energy_meV_per_magnetic_atom": 0}, {"order": "spins opposed in none of the Ti–Ti pairs at 4.05 Å and all at 5.04 Å", "energy_meV_per_magnetic_atom": 16.3}, {"order": "spins opposed in half of the Ti–Ti pairs at 4.05 Å and half at 5.04 Å", "energy_meV_per_magnetic_atom": 40}, {"order": "spins opposed in all of the Ti–Ti pairs at 4.05 Å and all at 5.04 Å (0.5 μB on Ti)", "energy_meV_per_magnetic_atom": 66}]}, "structure": {"cell": {"a": 5.016, "c": 4.07}, "sites": [["Y", "2e", 0, 0.5, 0.5], ["Mg", "1a", 0, 0, 0], ["Ti", "1c", 0.5, 0.5, 0], ["N", "1d", 0.5, 0.5, 0.5]], "relaxed_in": "r²SCAN", "starting_structure": "a calculated one from the Alexandria database"}, "ground_state": {"method": "r²SCAN", "program": "dft", "energy_above_hull_meV_per_atom": 86}, "notes_on_the_results": {"notes": ["By their coarse meshes of k-points, the list's energies can be several meV off.", "Spins are parallel out to 4.07 Å, and opposed in half of the Ti–Ti pairs at 5.02 Å and in half at 6.46 Å. The spins form alternating (100) layers, 5.0 Å apart. The pairs that N bridges at over 140° are Ti–N–Ti at 4.07 Å (180°), all parallel.", "This is the lowest state found from eight collinear starts. The list's distances and energies, per Ti, are from rougher runs with fewer k-points, on the structure relaxed from parallel spins. With the two compared states relaxed and with the full k-points, this state lies 4.2 meV per Ti below parallel spins. The list leaves out further states, from +73 up."]}}